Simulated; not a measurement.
{"material": "amorphous Si₆₃Ca₃₇ oxynitride with 40% N", "family": "silicate glasses and oxynitrides", "design": {"base": "Si", "second": "Ca", "second_percent": 37, "third": null, "third_percent": 0, "fourth": null, "fourth_percent": 0, "nitrogen": 40}, "nominal_atomic_percent": {"Ca": 15.69, "N": 23.04, "O": 34.56, "Si": 26.71}, "method": "One cell of this glass, which learned potentials quenched from the melt and DFT then relaxed. One cell's values scatter about the glass's. Springs kept the hot anions from pairing. So fast a quench leaves more disorder than a real glass has, and the composition may really crystallise or unmix. VASP then calculated the cells in r²SCAN+rVV10 at one k-point, without spin. A cell counts as relaxed if no force is over 0.15 eV/Å. A learned potential proposes how the ions follow a strain or a field, and directions in which it slides are pinned. That can leave one cell's modulus a fifth too high. The moduli are Voigt's averages, an upper bound. Neighbours are counted within 1.32 times the cation's usual distance to its three nearest anions, and their means are over the cations. The mean bond length averages each kind of bond's median. The formation energy is from the elements' crystals and molecules, whose runs had their own cutoff and k-meshes, with no correction. The electrons' responses are plain r²SCAN's. The spectrum is of independent electrons on a finer mesh, with the empty bands raised by HSE06's shift. Tauc's line is fitted where α is 30,000 to 200,000 per cm, and no gap is given where it ends well below the cells' lowest transitions. The index is at 633 nm, from ε∞ in a finite field, with that spectrum's dispersion.", "check_against_measurements": {"summary": "Against measurements on dense films and bulk glasses of oxides and oxynitrides, this method's mean error, and its root-mean-square error in a change, were: density 1% low and 5% (45 cases); Young's modulus 18% low and 21% (29 cases); index 1% high and 3% (34 cases); dielectric constant κ 3% low and 37% (76 cases); Tauc gap 13% low and 23% (31 cases, and 1 with no value). Over amorphous materials of all sorts, they were 1% high and 2% for 50 bond lengths, and 1% high and 13% for 53 coordination numbers. No formation energy or thermal conductivity was compared.", "properties": {"density": {"bar": "met", "least_change_taken_as_resolved": "12%"}, "Young's modulus": {"bar": "missed, with an error in a change of 21% (23% among films), against a bar of 11% and 64% for predicting no change", "least_change_taken_as_resolved": "26%"}, "refractive index": {"bar": "missed, with an error in a change of 4.1% among films, against a bar of 3.5% and 19% for predicting no change", "least_change_taken_as_resolved": "7%"}, "dielectric constant κ": {"bar": "missed, with an error in a change of 37% (45% among films), against a bar of 15% and 90% for predicting no change", "least_change_taken_as_resolved": "57%"}, "Tauc gap": {"bar": "missed, with an error in a change of 23%, against a bar of 9% and 39% for predicting no change", "least_change_taken_as_resolved": "26%"}, "mean bond length": {"bar": "missed, with an error in a change of 2.7% among films, against a bar of 2% and 22% for predicting no change", "least_change_taken_as_resolved": "4%"}, "mean coordination number": {"bar": "missed, with an error in a change of 13% (15% among films), against a bar of 10% and 69% for predicting no change", "least_change_taken_as_resolved": "17%"}}}, "atoms_in_the_cell": {"Ca": 16, "N": 24, "O": 36, "Si": 28}, "density_g_per_cm3": 2.824, "youngs_modulus_gpa": 100.449, "mean_coordination": 4.773, "mean_bond_length_angstrom": 2.036, "formation_energy_ev_per_atom": -2.368, "static_dielectric_constant": 9.146, "refractive_index": 1.774, "tauc_gap_ev": 5.337, "bulk_modulus_gpa": 81.744, "shear_modulus_gpa": 38.778, "electronic_dielectric_constant": 3.075, "hse06_gap_between_levels_at_gamma_ev": 4.47, "failures": [], "structure_from_the_learned_potential": {"cubic_cell_side_angstrom": 11.122, "positions_angstrom": {"Ca": [[4.163, 1.103, 6.288], [9.074, 10.0, 7.148], [3.941, 7.765, 8.873], [1.504, 9.83, 2.945], [2.704, 3.814, 3.61], [9.456, 1.855, 3.816], [0.323, 2.022, 1.208], [7.345, 0.109, 1.57], [1.561, 6.283, 0.099], [7.698, 4.189, 1.534], [5.788, 10.577, 8.996], [4.576, 8.755, 1.331], [5.43, 5.473, 6.231], [9.585, 2.304, 7.313], [8.781, 7.722, 1.609], [2.36, 10.356, 10.499]], "N": [[10.081, 6.092, 5.167], [8.563, 4.492, 9.999], [10.854, 2.527, 10.021], [6.242, 6.578, 2.651], [7.108, 6.073, 8.597], [3.054, 5.965, 7.677], [4.029, 9.804, 6.82], [8.787, 7.648, 6.989], [5.51, 3.3, 10.47], [2.491, 7.702, 5.637], [10.001, 4.0, 1.11], [1.417, 4.987, 5.727], [5.815, 1.234, 4.588], [8.183, 8.009, 4.034], [9.005, 9.824, 0.165], [5.196, 8.304, 4.658], [8.754, 7.211, 10.571], [3.921, 5.729, 10.211], [0.376, 6.936, 7.449], [6.739, 10.273, 6.309], [7.262, 3.22, 7.925], [3.99, 5.781, 4.186], [0.493, 4.609, 3.161], [5.091, 1.717, 1.872]], "O": [[8.112, 10.753, 3.931], [2.343, 2.011, 2.252], [1.531, 8.017, 9.891], [10.036, 9.466, 2.603], [6.305, 0.705, 10.787], [9.598, 0.812, 1.697], [7.51, 2.317, 2.692], [4.71, 4.052, 8.032], [0.7, 3.132, 7.667], [8.971, 5.629, 2.901], [7.356, 5.62, 5.184], [0.589, 10.603, 0.869], [10.23, 9.626, 5.18], [1.725, 10.29, 5.36], [4.498, 4.818, 1.554], [3.621, 1.259, 11.086], [6.523, 9.192, 2.302], [8.389, 1.246, 5.794], [0.249, 4.929, 9.874], [6.5, 5.681, 0.115], [5.586, 3.843, 3.582], [4.315, 9.361, 10.297], [3.272, 10.62, 1.816], [10.842, 3.274, 5.353], [1.564, 9.305, 7.762], [9.423, 4.958, 7.48], [10.318, 8.977, 9.005], [0.164, 0.589, 3.994], [2.474, 3.642, 9.377], [2.435, 2.471, 5.63], [5.141, 1.495, 8.307], [5.898, 7.926, 7.269], [10.925, 6.644, 1.442], [3.006, 8.07, 2.92], [7.664, 8.981, 8.931], [10.848, 0.429, 6.783]], "Si": [[1.857, 6.375, 6.617], [9.115, 9.456, 3.988], [7.742, 5.998, 10.209], [0.606, 8.219, 8.578], [5.468, 9.172, 6.141], [0.195, 10.955, 5.39], [10.485, 5.256, 2.119], [3.483, 4.85, 8.822], [10.127, 10.495, 1.189], [7.416, 7.605, 7.879], [5.776, 2.935, 8.665], [8.051, 4.609, 8.322], [10.08, 3.988, 10.57], [8.977, 8.755, 10.024], [5.222, 1.794, 0.109], [6.473, 8.033, 3.469], [7.139, 0.382, 5.218], [8.545, 6.315, 4.417], [5.986, 2.26, 3.275], [3.49, 1.084, 1.657], [0.873, 3.487, 9.243], [5.037, 4.88, 11.114], [2.5, 9.258, 6.395], [5.151, 5.385, 3.027], [0.041, 4.877, 4.724], [1.226, 3.337, 6.165], [3.621, 7.437, 4.289], [9.932, 6.458, 6.853]]}}, "structure_relaxed_by_dft": {"cubic_cell_side_angstrom": 11.122, "positions_angstrom": {"Ca": [[4.178, 1.084, 6.28], [9.067, 10.025, 7.162], [3.942, 7.768, 8.89], [1.476, 9.822, 2.953], [2.708, 3.81, 3.638], [9.438, 1.864, 3.814], [0.299, 2.029, 1.219], [7.349, 0.097, 1.579], [1.58, 6.285, 0.134], [7.691, 4.242, 1.569], [5.776, 10.567, 9.015], [4.547, 8.841, 1.345], [5.435, 5.447, 6.22], [9.581, 2.338, 7.278], [8.795, 7.723, 1.614], [2.316, 10.368, 10.478]], "N": [[10.098, 6.1, 5.172], [8.556, 4.486, 9.988], [10.852, 2.532, 10.035], [6.286, 6.523, 2.675], [7.105, 6.074, 8.585], [3.075, 5.975, 7.673], [4.038, 9.803, 6.81], [8.801, 7.66, 6.99], [5.517, 3.293, 10.45], [2.494, 7.706, 5.628], [9.985, 4.015, 1.119], [1.437, 4.983, 5.724], [5.82, 1.212, 4.576], [8.185, 8.005, 4.038], [9.0, 9.823, 0.164], [5.199, 8.289, 4.643], [8.746, 7.206, 10.584], [3.919, 5.715, 10.212], [0.391, 6.933, 7.457], [6.749, 10.251, 6.298], [7.261, 3.224, 7.889], [3.971, 5.783, 4.164], [0.518, 4.625, 3.15], [5.083, 1.72, 1.867]], "O": [[8.102, 10.75, 3.919], [2.333, 2.075, 2.209], [1.537, 8.01, 9.912], [10.029, 9.472, 2.604], [6.318, 0.695, 10.79], [9.588, 0.812, 1.705], [7.497, 2.345, 2.687], [4.711, 4.041, 8.016], [0.681, 3.145, 7.668], [8.992, 5.634, 2.915], [7.381, 5.597, 5.207], [0.584, 10.605, 0.874], [10.226, 9.639, 5.189], [1.718, 10.298, 5.372], [4.539, 4.778, 1.554], [3.626, 1.253, 11.071], [6.536, 9.155, 2.279], [8.392, 1.225, 5.795], [0.255, 4.94, 9.897], [6.492, 5.692, 0.106], [5.531, 3.82, 3.639], [4.283, 9.385, 10.304], [3.229, 10.657, 1.843], [10.855, 3.276, 5.337], [1.592, 9.29, 7.781], [9.425, 4.961, 7.473], [10.327, 8.972, 9.013], [0.154, 0.598, 3.998], [2.476, 3.631, 9.357], [2.446, 2.457, 5.653], [5.154, 1.481, 8.302], [5.9, 7.922, 7.262], [10.93, 6.664, 1.443], [3.002, 8.084, 2.903], [7.661, 8.969, 8.939], [10.858, 0.444, 6.8]], "Si": [[1.873, 6.379, 6.613], [9.11, 9.454, 3.995], [7.737, 5.997, 10.2], [0.616, 8.209, 8.589], [5.472, 9.157, 6.128], [0.192, 10.968, 5.4], [10.496, 5.266, 2.12], [3.487, 4.843, 8.813], [10.119, 10.495, 1.19], [7.422, 7.607, 7.871], [5.785, 2.929, 8.654], [8.048, 4.609, 8.311], [10.069, 3.991, 10.578], [8.98, 8.744, 10.028], [5.231, 1.793, 0.102], [6.481, 8.003, 3.459], [7.137, 0.362, 5.211], [8.558, 6.318, 4.431], [5.973, 2.257, 3.277], [3.475, 1.114, 1.643], [0.869, 3.492, 9.249], [5.042, 4.869, 11.105], [2.506, 9.258, 6.395], [5.149, 5.365, 3.033], [0.059, 4.889, 4.714], [1.232, 3.339, 6.171], [3.616, 7.44, 4.275], [9.945, 6.463, 6.859]]}}, "run_times": ["melt and quench on the learned potential PET-MAD-S 1.6 (with VASP's single points, to correct its pressure), 6 runs (97 to 104 atoms): 3,815 to 12,398 s each on 4 vCPUs (AMD EPYC, Intel Xeon).", "r²SCAN+rVV10 relaxation in VASP, 6 runs (97 to 104 atoms): 330 to 1,163 s each on 16 vCPUs (AMD EPYC, Intel Xeon).", "r²SCAN response to a field in VASP, 4 runs (97 to 104 atoms): 1,301 to 1,856 s each on 16 vCPUs (AMD EPYC).", "r²SCAN+rVV10 force constants in VASP, 4 runs (97 to 104 atoms): 461 to 786 s each on 16 vCPUs (AMD EPYC, Intel Xeon).", "r²SCAN+rVV10 elastic constants in VASP, 6 runs (97 to 104 atoms): 627 to 1,909 s each on 16 vCPUs (AMD EPYC, Intel Xeon).", "HSE06 levels in VASP, 4 runs (97 to 104 atoms): 148 to 250 s each on 16 vCPUs (AMD EPYC, Intel Xeon).", "r²SCAN optical spectrum in VASP, 4 runs (97 to 104 atoms): 697 to 888 s each on 16 vCPUs (AMD EPYC, Intel Xeon)."]}